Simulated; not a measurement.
{"formula": "TbAgPb", "space_group": "P6_3mc", "property": "optical response and colour of a metal", "method": {"name": "r²SCAN", "program": "our DFT code", "known_error": "In our tests on 21 metals, its reflectance near 633 nm missed the measured one by 4 percentage points in the median, but by 19 to 28 in copper, TiN and AuAl₂, and in an earlier test by 38 in VN."}, "notes": ["The spectrum is that of independent particles, without local fields or spin–orbit coupling. The free electrons' damping isn't calculated, but taken as 0.1 eV. The transitions between bands are smeared by 0.1 eV, and their lifetimes, which would smooth peaks and dips, are left out.", "A reflectance is a flat surface's at normal incidence, and the colour is that of its mirror reflection in daylight. They and ε are means over polarisations. The film is free-standing and has that mean ε, and the sunlight is AM1.5G. The sphere is far smaller than the wavelength, and a value for a range is a mean over photon energy. The dip is the lowest clear local minimum from 390 to 750 nm, and its place is only rough.", "r²SCAN puts the filled d bands of Ag too high, so any transitions from them begin too low, in a true metal by some tenths of an eV. The 4f electrons of Tb are held in the core, so every transition from or to them is missing.", "The lowest plasmon is taken as the first energy at which ε₁ rises through zero with an ε₂ under 2, or under 5 if that zero is sharp. The strongest peak of energy loss can lie far higher. Over 8 eV ε₁ often grazes zero, so the plasmon can be many eV wide, and another zero could have counted. Its energy hasn't been tested against measurement.", "The remaining notes are on the crystal's structure and ground state.", "Tb is calculated as trivalent, with its 4f electrons held in the core, so their moment and levels are left out. Its PAW file is pslibrary's, regenerated with an added f projector that was set by agreement with VASP.", "The ground state's values with spin–orbit coupling are our DFT code's without it, plus the changes that VASP finds in r²SCAN, since our DFT code can't add it with our PAW files that hold 4f electrons in the core."], "caution": "The crystal's structure or ground state is in some doubt; see the notes after the results.", "structure": {"cell": {"a": 4.776, "c": 7.532}, "sites": [["Tb", "2a", 0, 0, 0], ["Ag", "2b", "1/3", "2/3", 0.1817], ["Pb", "2b", "1/3", "2/3", 0.7809]], "relaxed_in": "r²SCAN", "starting_structure": "a calculated one from the Materials Project"}, "values": {"unscreened_plasma_energy_of_free_electrons_eV": 1.87, "least_unscreened_plasma_energy_over_polarisations_eV": 1.32, "polarisation_of_plasmon_and_onset": "across c", "lowest_plasmon_eV": 12.7, "interband_onset_eV": null, "reflectance_percent": {"450 nm": 49, "550 nm": 55, "633 nm": 58, "650 nm": 58}, "permittivity_at_633_nm": {"ε1": 7.8, "ε2": 31}, "dip_in_reflectance": {"wavelength_nm": 420, "reflectance_percent": 48}, "interband_ε2": {"0.5 eV": 4.0, "0.75 eV": 12, "1 eV": 24, "1.25 eV": 17, "1.5 eV": 18, "2 eV": 30, "3 eV": 15, "5 eV": 7.4}, "colour_CIELAB": {"L*": 79, "a*": 1, "b*": 5, "C*": 5}, "sunlight_absorbed_by_an_opaque_piece_percent": 48, "daylight_through_a_10_nm_film_percent": 18, "width_of_hyperbolic_range_eV": 0.0, "absorption_of_a_small_sphere_in_water_um2_per_um3": {"400 to 700 nm": 12, "700 to 1350 nm": 2.8}, "mean_interband_ε2_from_800_to_2500_nm": 16}, "ground_state": {"method": "r²SCAN", "program": "our DFT code", "energy_above_hull_meV_per_atom": 0, "magnetic_order_without_4f_moments": "none"}, "notes_on_the_results": {"notes": ["The free electrons' plasma energy is 1.87 eV (2.1 across c and 1.3 along c). The plasmon is given for light polarised across c, where the crystal conducts best. That polarisation's ε₁ first rises through zero at 0.38 eV, but with an ε₂ of 12 that is too damped to count as a plasmon. The lowest zero that is sharp, or has little loss, is the plasmon at 12.70 eV. By axis, the lowest plasmons are: none under 8 eV (a zero at 0.38 eV is too damped) across c and 6.67 eV (a zero at 0.23 eV is too damped) along c.", "Up to 8 eV, the mean ε₂ of the transitions between bands has local peaks of 24 at 1.0 eV and 33 at 1.9 eV. For light polarised across c, the ε₂ of the transitions between bands is already over 1 at 0.3 eV, the lowest energy that is looked at, so no onset is given. A clear window, in which it stays under 1 just above the plasmon, is looked for only where the plasmon lies under 5 eV.", "At 633 nm, depending on the polarisation, it reflects 57% across c and 60% along c, a contrast of 3 points.", "The absorption of a small sphere of it in water has no strong, clear peak between 0.5 and 5 eV, but rises to 76 μm² per μm³ by 5 eV. The sphere's plasmon needs ε₁ near −3.5 and a small ε₂.", "From 2.19 eV to 3.73 eV, ε₁ is negative for one polarisation and positive for another, and that is the widest of several such stretches. But to count as hyperbolic it has to be larger in size than ε₂ in both, and no such range is 0.05 eV wide. Within that stretch it comes nearest at 2.52 eV, where ε is 4.4 + 17i across c and −6.5 + 19i along c.", "The remaining notes are on the crystal's structure and ground state.", "Learned potentials relaxed some other structures of this formula and put them higher, and DFT didn't calculate them, so one may still be lower."]}, "run_times": {"this_property": ["Our DFT code, r²SCAN single point with independent-particle optics (6 atoms, 486 k-points, 52 empty bands): 16 min on 4 vCPUs (AMD EPYC)."]}}